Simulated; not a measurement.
{"formula": "Tl4SeS", "space_group": "C2/m", "property": "relaxed structure and formation energy", "method": {"name": "r²SCAN+rVV10", "program": "our DFT code", "known_error": "On layered crystals in our tests, it missed measured formation enthalpies by 0.08 eV per atom and volumes by 1.9% on average. Its competing phases and elements may have used any of our builds. Put on one zero, their energies agreed within 0.13 meV per atom in nine of ten, but about one magnetic run in fifty ended in another state."}, "notes": ["A learned potential took the relaxation's first steps, and DFT finished it. No distortion of lower symmetry was looked for, except any that an order of spins or orbitals brings, so the crystal may be unstable against one.", "The values with spin–orbit coupling rest on a further run, with no atom moved. All the others leave it out. In our tests on six compounds, our DFT code and VASP differed by 0.01 eV per atom on average in the coupling's effect on the formation energy.", "The hull is built from a list of measured and predicted phases of these elements, in the same method. Most of those were relaxed by a learned potential and then loosely by DFT, which in a few left the potential's cell as it was.", "Without spin–orbit coupling, which lowers free atoms of Tl, Pb, Bi and Po, the cohesive energy is too high.", "The states at the Fermi level are averaged over about 0.1 eV.", "A label such as Tl1 counts that element's sites, in the structure's order.", "The formation energy is relative to hcp Tl, trigonal Se and orthorhombic S₈.", "Our list of phases has no other structure of this formula, so none was compared."], "values": {"formation_energy_eV_per_atom": -0.402, "energy_above_hull_meV_per_atom": 19, "cohesive_energy_eV_per_atom": 2.93, "band_gap_eV": 0.0, "states_at_fermi_level_per_eV_per_atom": 0.06, "unenhanced_sommerfeld_coefficient_mJ_per_K2_per_mol_of_atoms": 0.13, "density_g_per_cm3": 8.36, "volume_Å3_per_atom": 30.75, "magnetic_order": "none", "formation_energy_with_spin_orbit_eV_per_atom": -0.336, "band_gap_with_spin_orbit_eV": 0.0, "states_at_fermi_level_with_spin_orbit_per_eV_per_atom": 0.07, "dimensions_of_bonding": 2, "is_polar": false, "nearest_neighbours_Å": {"Tl–S": 2.91, "Tl–Se": 3.01}, "neighbours": {"Tl1": "2 S at 2.94 Å, 1 Se at 3.03 Å and 3 Tl (1 at 3.52 and 2 at 3.56 Å)", "Tl2": "1 S at 2.91 Å, 2 Se at 3.01 Å and 3 Tl (2 at 3.46 and 1 at 3.52 Å)", "Se": "6 Tl (4 at 3.01 and 2 at 3.03 Å) [SeTl₆ octahedron, angles 85 to 95°]", "S": "6 Tl (2 at 2.91 and 4 at 2.94 Å) [STl₆ octahedron, angles 86 to 94°]"}, "lowest_mixture_of_other_formulas": [{"formula": "Tl2S", "space_group": "P3", "share_of_atoms": 0.5, "formation_energy_eV_per_atom": -0.418, "structure_is_from": "the Materials Project"}, {"formula": "Tl2Se", "space_group": "P3", "share_of_atoms": 0.5, "formation_energy_eV_per_atom": -0.424, "structure_is_by_analogy": true}], "energy_above_that_mixture_meV_per_atom": 19}, "structure": {"cell": {"a": 13.64, "b": 4.321, "c": 7.47, "beta": 123.08}, "sites": [["Tl", "4i", 0.1419, 0, 0.4847], ["Tl", "4i", 0.3581, 0, 0.0353], ["Se", "2a", 0, 0, 0], ["S", "2d", 0, 0.5, 0.5]], "relaxed_in": "r²SCAN+rVV10", "before_relaxation": {"source": "a calculated one from the Alexandria database", "space_group": "C2/m", "cell": {"a": 14.27, "b": 4.387, "c": 7.593, "beta": 122.13}, "sites": [["Tl", "4i", 0.135, 0, 0.4781], ["Tl", "4i", 0.3638, 0, 0.0408], ["Se", "2a", 0, 0, 0], ["S", "2d", 0, 0.5, 0.5]]}}, "notes_on_the_results": {"notes": ["Through its 1 Se and 2 S, Tl1 shares edges with 3 Tl, and corners with 9 Tl (Tl–S/Se–Tl 91 to 180°). Through its 2 Se and 1 S, Tl2 shares edges with 3 Tl, and corners with 9 Tl (Tl–S/Se–Tl 91 to 180°).", "The strongest bonds, judged by their lengths, form layers, and the shortest contact between those is Tl–Tl at 3.46 Å.", "The relaxed crystal is itself among the listed phases, one from Alexandria.", "No moments survive from a start with parallel spins.", "It has no gap, as the valence and conduction bands overlap, by at least 0.39 eV.", "With spin–orbit coupling it has no gap, as the valence and conduction bands overlap by at least 0.31 eV. Without it there is none, as they overlap by at least 0.39 eV. The two overlaps come from different k-points, so a change in them needn't all be the coupling's."]}, "run_times": {"relaxation_and_ground_state": ["The learned potential PET-MAD, first guess at the structure, which DFT may not use (6 atoms): 11 s on 4 vCPUs (AMD EPYC).", "Our DFT code, r²SCAN+rVV10 single point, 2 runs (6 atoms): 8 s (189 k-points, light settings) and 10 s (48 k-points, spin-polarised) on 4 vCPUs (AMD EPYC).", "Our DFT code, r²SCAN+rVV10 single point (6 atoms, 189 k-points, spin-polarised, light settings): 7 s on 16 vCPUs (AMD EPYC).", "Our DFT code, r²SCAN+rVV10 relaxation, 2 runs (6 atoms): 14 s (225 k-points, 7 steps) and 19 s (540 k-points, 5 steps) on 16 vCPUs (AMD EPYC).", "Our DFT code, r²SCAN+rVV10 single point with band energies, 2 runs (6 atoms, 270 k-points): 8 s (bands at 314 k-points) and 15 s (bands at 1,216 k-points) on 16 vCPUs (AMD EPYC).", "Our DFT code, r²SCAN+rVV10 single point with band energies, 2 runs (6 atoms, 270 k-points): 10 s (bands at 30 k-points) and 10 s (bands at 10 k-points) on 4 vCPUs (AMD EPYC).", "Our DFT code, r²SCAN+rVV10 single point with density of states (6 atoms, 108 k-points, 864-point k-mesh for the density of states): 8 s on 16 vCPUs (AMD EPYC).", "Our DFT code, r²SCAN+rVV10+SOC single point with density of states (6 atoms, 108 k-points, 864-point k-mesh for the density of states): 18 s on 16 vCPUs (AMD EPYC).", "Our DFT code, r²SCAN+rVV10+SOC single point with band energies (6 atoms, 108 k-points, bands at 12 k-points): 10 s on 16 vCPUs (AMD EPYC).", "Together these used 30 vCPU-minutes."]}}